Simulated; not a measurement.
{"formula": "InGaTiF6", "space_group": "C2", "property": "spin–orbit splittings at the band edges", "method": {"name": "r²SCAN with spin–orbit coupling", "program": "dft", "known_error": "In our tests on 11 semiconductors with no atom heavier than tellurium, r²SCAN's split-off energies were typically 5% under the measured ones (in Carrier and Wei, arXiv:cond-mat/0403409), while its gaps are usually too narrow, and its spin splittings have had only one test against measurement (Sakano et al., arXiv:1205.3005)."}, "notes": ["The bands, and so the gap, were made self-consistent with spin–orbit coupling, with no atom moved.", "Coordinates of k are in the reciprocal axes of the conventional cell.", "The remaining notes are on the crystal's structure and ground state.", "In our tests on five chlorides and bromides, the gap in r²SCAN with a U was up to 1.5 eV too narrow. We have tested no fluoride, whose gap may be several eV too narrow."], "caution": "The crystal's structure or ground state is in some doubt; see the notes after the results.", "structure": {"cell": {"a": 4.931, "b": 14.258, "c": 4.927, "beta": 97.97}, "sites": [["In", "2a", 0, 0, 0], ["Ga", "2b", 0, 0.6685, 0.5], ["Ti", "2a", 0, 0.286, 0], ["F", "4c", 0.1837, 0.3815, 0.8355], ["F", "4c", 0.18, 0.1943, 0.8232], ["F", "4c", 0.2106, 0.782, 0.7038]], "relaxed_in": "r²SCAN+U (U = 1.4 eV on Ti)", "starting_structure": "a calculated one from the Alexandria database"}, "values": {"r²SCAN_gap_without_the_coupling_eV": 2.04, "r²SCAN_gap_with_the_coupling_eV": 2.03, "valence_top_at": "Γ", "conduction_bottom_at": "near k = (0.44, 0.02, −0.52)", "valence_spin_splitting_meV": 0, "valence_spin_splitting_coefficient_α_eV_Å": "under 0.05", "conduction_spin_splitting_meV": 5}, "ground_state": {"method": "r²SCAN+U", "program": "dft", "energy_above_hull_meV_per_atom": 150, "magnetic_order": "none"}, "notes_on_the_results": {"notes": ["Without the coupling, neither edge is a threefold level that lies clear of the other bands, so no split-off energy is given.", "Spins at the valence edge: the band's two branches lie within 1 meV of each other. Near Γ they have no splitting that is linear in k, or one with a coefficient under 0.05 eV Å. The fit gives about 0.011, which is too small to be resolved here.", "Spins at the conduction edge: the band's two branches lie 5.4 meV apart. The edge is a valley away from the k-points at which time reversal makes them meet, so it has no linear coefficient.", "The remaining notes are on the crystal's structure and ground state.", "The crystal's relaxation moved far from the starting structure."]}, "run_times": {"this_property": ["r²SCAN single point, 2 runs (9 atoms): 11 s (60 k-points) and 24 s (240 k-points) on 4 vCPUs (Intel Xeon).", "r²SCAN single point with band energies, 3 runs (9 atoms, 60 k-points): from 13 s (bands at 15 k-points) to 31 s (bands at 126 k-points) on 4 vCPUs (Intel Xeon), summing to 57 s.", "r²SCAN+SOC single point with band energies (9 atoms, 60 k-points, with a search for the band edges over many further k-points): 24 s on 16 vCPUs (AMD EPYC).", "Together these used 13 vCPU-minutes."]}}